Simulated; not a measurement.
{"formula": "Mg3MnI8", "space_group": "R-3m", "property": "orbital make-up of the electronic states", "method": {"name": "r²SCAN+U+rVV10 (U = 1.7 eV on Mn), with Löwdin's projections of the states", "program": "our DFT code", "known_error": "In our tests on eleven compounds of Cr to Ni, VASP's U, which acts on other orbitals than our DFT code's, gave the d states 1 to 9 points more of the valence edge, in one made the lowest empty state another band's, and moved the d states' centre up by up to 0.4 eV and the anion's p down by up to 0.6 in the five where those were compared, while another choice of orbitals often changes a share by 10 to 60% of itself."}, "notes": ["Our DFT code projects the states on free atoms' orbitals, made orthogonal by Löwdin's method, and our own script averages over energy, so counts and shares are approximate.", "A shell's centre is the mean energy of the middle 80% of its filled states, over all its element's atoms, and its marks are the means around their 10% and 90% points. Its count includes its share of the bonds, so a formally empty shell has one too.", "Energies are from the valence-band top, and states are counted down to −12 eV, or −17 for I 5p. A shell may have gaps between its marks, so its centre is a mean and needn't be a level. Weight in a distant band can pull a mark far out, and the centre too.", "The U lowers the filled states of the shell that it acts on and raises the empty ones, so these figures depend on its size.", "The shares of the highest filled and the lowest empty state are means over any states that are degenerate with them. Those within 0.3 eV can differ, since a flatter band nearby can outweigh that state.", "The rest of the states lies in shells that aren't named, such as most elements' outer s, or in no orbital, as between the atoms. At the lowest empty state it is so large that the named shells are a poor description. Most metals' empty p shells aren't projected on, so their neighbours' counts and shares take in part of that weight.", "These states are calculated without spin–orbit coupling, which would split I 5p.", "The remaining notes are on the crystal's structure and ground state.", "In our tests on five chlorides and bromides, the gap in r²SCAN with a U was up to 1.5 eV too narrow.", "r²SCAN+U+rVV10 can choose the wrong magnetic order, or give one to a crystal that really has none."], "values": {"filled_shells": {"Mn 3d": {"electrons_per_atom": 5.3, "centre_eV": -3.81, "lower_mark_eV": -4.2, "upper_mark_eV": -1.8}, "I 5p": {"electrons_per_atom": 5.6, "centre_eV": -1.86, "lower_mark_eV": -3.5, "upper_mark_eV": -0.7}}, "shares_within_0.3_eV_of_the_valence_band_top_percent": {"I 5p": 88, "Mn 3d": 11, "the rest": 1}, "shares_within_0.3_eV_of_the_conduction_band_bottom_percent": {"Mn 3d": 75, "I 5p": 4, "the rest": 21}, "shares_of_the_highest_filled_state_percent": {"I 5p": 87, "Mn 3d": 12, "the rest": 1}, "shares_of_the_lowest_empty_state_percent": {"Mn 3d": 42, "I 5p": 8, "the rest": 50}}, "structure": {"cell": {"a": 8.302, "c": 20.682}, "sites": [["Mg", "9d", 0.5, 0, 0.5], ["Mn", "3b", 0, 0, 0.5], ["I", "6c", 0, 0, 0.2474], ["I", "18h", 0.1666, 0.8334, 0.5807]], "relaxed_in": "r²SCAN+U+rVV10 (U = 1.7 eV on Mn)", "starting_structure": "a calculated one from the Alexandria database"}, "ground_state": {"method": "r²SCAN+U+rVV10", "program": "our DFT code", "energy_above_hull_meV_per_atom": 1, "magnetic_order": "antiferromagnetic"}, "notes_on_the_results": {"notes": ["The remaining notes are on the crystal's structure and ground state.", "The crystal's relaxation began in space group C2/m with 12 atoms in the primitive cell, and ended within 0.03 Å of the higher symmetry of space group R-3m.", "The spins lie 8.3 Å or more apart and hardly couple, so they would be paramagnetic at all but the lowest temperatures."]}, "run_times": {"this_property": ["Our DFT code, r²SCAN+U+rVV10 single point with density of states (24 atoms, 3×3×3 k-mesh, 245-point k-mesh for the density of states, spin-polarised): 9.3 min on 16 vCPUs (Intel Xeon)."]}}